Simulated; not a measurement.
{"formula": "K2BeO2", "space_group": "P2_1/c", "property": "infrared spectrum", "method": {"name": "r²SCAN, from the harmonic vibrations at Γ and the Born charges", "program": "dft", "known_error": "In our tests of r²SCAN on 200 measured infrared and Raman lines of 41 crystals, half of the frequencies were within 1.6% and nine in ten within 7%, soft ones worst, but no intensity was compared with a measurement."}, "notes": ["By symmetry, the optical modes are 15Ag + 15Bg, seen in Raman spectra alone; and 14Au + 13Bu, seen in infrared spectra alone.", "Only a few kinds of bond are examined in naming a mode's motion, so it may also stretch others.", "The lines are at their harmonic, transverse frequencies. Stability away from Γ wasn't calculated. Intensities are areas, averaged over directions and for a mole of the formula as it's written. A relative one has the largest as 100, and is null where symmetry forbids the line. Brackets give the direction of the field that is absorbed. Only the main shares of the kinetic energy are given.", "The remaining notes are on the crystal's structure and ground state.", "The gap in r²SCAN is typically 20 to 30% too narrow, by our tests."], "caution": "The crystal's structure or ground state is in some doubt; see the notes after the results.", "values": {"infrared_active_lines": 27, "strongest_line_cm-1": 1040, "its_intensity_km_per_mol": 685, "total_intensity_km_per_mol": 2052, "highest_polar_longitudinal_frequency_cm-1": 1124, "lines": [{"frequency_cm-1": 61, "symmetry": "Au (∥ b)", "relative_intensity": 0, "raman_active": false, "kinetic_energy": "K 50%, O 42%"}, {"frequency_cm-1": 72, "symmetry": "Ag", "relative_intensity": null, "raman_active": true, "kinetic_energy": "K 95%"}, {"frequency_cm-1": 82, "symmetry": "Bg", "relative_intensity": null, "raman_active": true, "kinetic_energy": "K 70%, O 29%"}, {"frequency_cm-1": 87, "symmetry": "Bg", "relative_intensity": null, "raman_active": true, "kinetic_energy": "K 85%"}, {"frequency_cm-1": 90, "symmetry": "Au (∥ b)", "relative_intensity": 0, "raman_active": false, "kinetic_energy": "K 80%, O 16%"}, {"frequency_cm-1": 95, "symmetry": "Bu (⊥ b)", "relative_intensity": 0, "raman_active": false, "kinetic_energy": "K 67%, O 25%"}, {"frequency_cm-1": 101, "symmetry": "Ag", "relative_intensity": null, "raman_active": true, "kinetic_energy": "K 50%, O 49%"}, {"frequency_cm-1": 105, "symmetry": "Au (∥ b)", "relative_intensity": 1, "raman_active": false, "kinetic_energy": "K 96%"}, {"frequency_cm-1": 111, "symmetry": "Bg", "relative_intensity": null, "raman_active": true, "kinetic_energy": "K 85%"}, {"frequency_cm-1": 116, "symmetry": "Bu (⊥ b)", "relative_intensity": 4, "raman_active": false, "kinetic_energy": "K 91%"}, {"frequency_cm-1": 131, "symmetry": "Ag", "relative_intensity": null, "raman_active": true, "kinetic_energy": "K 96%"}, {"frequency_cm-1": 132, "symmetry": "Ag", "relative_intensity": null, "raman_active": true, "kinetic_energy": "K 59%, O 41%"}, {"frequency_cm-1": 141, "symmetry": "Bg", "relative_intensity": null, "raman_active": true, "kinetic_energy": "O 61%, K 37%", "motion": "turns Be₂O₄ groups"}, {"frequency_cm-1": 145, "symmetry": "Ag", "relative_intensity": null, "raman_active": true, "kinetic_energy": "K 82%, O 17%"}, {"frequency_cm-1": 146, "symmetry": "Ag", "relative_intensity": null, "raman_active": true, "kinetic_energy": "K 55%, O 41%"}, {"frequency_cm-1": 146, "symmetry": "Au (∥ b)", "relative_intensity": 1, "raman_active": false, "kinetic_energy": "K 93%"}, {"frequency_cm-1": 147, "symmetry": "Bu (⊥ b)", "relative_intensity": 1, "raman_active": false, "kinetic_energy": "K 60%, O 32%"}, {"frequency_cm-1": 151, "symmetry": "Bg", "relative_intensity": null, "raman_active": true, "kinetic_energy": "K 66%, O 34%"}, {"frequency_cm-1": 155, "symmetry": "Au (∥ b)", "relative_intensity": 0, "raman_active": false, "kinetic_energy": "K 93%"}, {"frequency_cm-1": 156, "symmetry": "Bu (⊥ b)", "relative_intensity": 12, "raman_active": false, "kinetic_energy": "K 76%, O 22%"}, {"frequency_cm-1": 164, "symmetry": "Ag", "relative_intensity": null, "raman_active": true, "kinetic_energy": "K 82%, O 18%"}, {"frequency_cm-1": 168, "symmetry": "Bg", "relative_intensity": null, "raman_active": true, "kinetic_energy": "K 97%"}, {"frequency_cm-1": 169, "symmetry": "Bu (⊥ b)", "relative_intensity": 20, "raman_active": false, "kinetic_energy": "O 48%, K 44%"}, {"frequency_cm-1": 171, "symmetry": "Ag", "relative_intensity": null, "raman_active": true, "kinetic_energy": "O 62%, K 34%", "motion": "turns Be₂O₄ groups"}, {"frequency_cm-1": 172, "symmetry": "Au (∥ b)", "relative_intensity": 8, "raman_active": false, "kinetic_energy": "O 67%, K 25%"}, {"frequency_cm-1": 177, "symmetry": "Bg", "relative_intensity": null, "raman_active": true, "kinetic_energy": "K 88%"}, {"frequency_cm-1": 178, "symmetry": "Au (∥ b)", "relative_intensity": 16, "raman_active": false, "kinetic_energy": "O 56%, K 35%"}, {"frequency_cm-1": 183, "symmetry": "Bu (⊥ b)", "relative_intensity": 9, "raman_active": false, "kinetic_energy": "O 77%, K 21%", "motion": "bends Be₂O₄ groups"}, {"frequency_cm-1": 189, "symmetry": "Bu (⊥ b)", "relative_intensity": 10, "raman_active": false, "kinetic_energy": "K 48%, O 46%"}, {"frequency_cm-1": 192, "symmetry": "Bg", "relative_intensity": null, "raman_active": true, "kinetic_energy": "O 59%, K 37%", "motion": "turns Be₂O₄ groups"}, {"frequency_cm-1": 193, "symmetry": "Ag", "relative_intensity": null, "raman_active": true, "kinetic_energy": "O 51%, K 46%"}, {"frequency_cm-1": 195, "symmetry": "Bu (⊥ b)", "relative_intensity": 6, "raman_active": false, "kinetic_energy": "K 57%, O 38%"}, {"frequency_cm-1": 207, "symmetry": "Au (∥ b)", "relative_intensity": 5, "raman_active": false, "kinetic_energy": "K 54%, O 43%"}, {"frequency_cm-1": 226, "symmetry": "Au (∥ b)", "relative_intensity": 0, "raman_active": false, "kinetic_energy": "O 78%, Be 17%", "motion": "shifts Be₂O₄ groups"}, {"frequency_cm-1": 236, "symmetry": "Bg", "relative_intensity": null, "raman_active": true, "kinetic_energy": "O 64%, K 33%", "motion": "turns Be₂O₄ groups"}, {"frequency_cm-1": 318, "symmetry": "Au (∥ b)", "relative_intensity": 0, "raman_active": false, "kinetic_energy": "O 87%", "motion": "bends Be₂O₄ groups"}, {"frequency_cm-1": 319, "symmetry": "Bu (⊥ b)", "relative_intensity": 0, "raman_active": false, "kinetic_energy": "O 86%", "motion": "bends Be₂O₄ groups"}, {"frequency_cm-1": 450, "symmetry": "Ag", "relative_intensity": null, "raman_active": true, "kinetic_energy": "O 86%", "motion": "bends Be₂O₄ groups"}, {"frequency_cm-1": 457, "symmetry": "Bg", "relative_intensity": null, "raman_active": true, "kinetic_energy": "O 85%", "motion": "bends Be₂O₄ groups"}, {"frequency_cm-1": 461, "symmetry": "Ag", "relative_intensity": null, "raman_active": true, "kinetic_energy": "O 83%, Be 17%", "motion": "bends Be₂O₄ groups"}, {"frequency_cm-1": 473, "symmetry": "Bg", "relative_intensity": null, "raman_active": true, "kinetic_energy": "O 83%, Be 16%", "motion": "bends Be₂O₄ groups"}, {"frequency_cm-1": 562, "symmetry": "Bg", "relative_intensity": null, "raman_active": true, "kinetic_energy": "Be 92%", "motion": "bends Be₂O₄ groups"}, {"frequency_cm-1": 563, "symmetry": "Ag", "relative_intensity": null, "raman_active": true, "kinetic_energy": "Be 93%", "motion": "bends Be₂O₄ groups"}, {"frequency_cm-1": 630, "symmetry": "Bu (⊥ b)", "relative_intensity": 1, "raman_active": false, "kinetic_energy": "O 94%", "motion": "stretches Be–O"}, {"frequency_cm-1": 636, "symmetry": "Au (∥ b)", "relative_intensity": 2, "raman_active": false, "kinetic_energy": "O 94%", "motion": "stretches Be–O"}, {"frequency_cm-1": 649, "symmetry": "Bu (⊥ b)", "relative_intensity": 10, "raman_active": false, "kinetic_energy": "Be 80%, O 20%", "motion": "bends Be₂O₄ groups"}, {"frequency_cm-1": 654, "symmetry": "Au (∥ b)", "relative_intensity": 7, "raman_active": false, "kinetic_energy": "Be 77%, O 23%", "motion": "bends Be₂O₄ groups"}, {"frequency_cm-1": 670, "symmetry": "Bg", "relative_intensity": null, "raman_active": true, "kinetic_energy": "Be 77%, O 23%", "motion": "stretches Be–O antisymmetrically"}, {"frequency_cm-1": 671, "symmetry": "Ag", "relative_intensity": null, "raman_active": true, "kinetic_energy": "Be 78%, O 22%", "motion": "stretches Be–O antisymmetrically"}, {"frequency_cm-1": 715, "symmetry": "Ag", "relative_intensity": null, "raman_active": true, "kinetic_energy": "O 97%", "motion": "stretches Be–O symmetrically"}, {"frequency_cm-1": 716, "symmetry": "Bg", "relative_intensity": null, "raman_active": true, "kinetic_energy": "O 97%", "motion": "stretches Be–O symmetrically"}, {"frequency_cm-1": 887, "symmetry": "Bu (⊥ b)", "relative_intensity": 35, "raman_active": false, "kinetic_energy": "Be 74%, O 26%", "motion": "stretches Be–O"}, {"frequency_cm-1": 899, "symmetry": "Au (∥ b)", "relative_intensity": 29, "raman_active": false, "kinetic_energy": "Be 72%, O 28%", "motion": "stretches Be–O"}, {"frequency_cm-1": 1040, "symmetry": "Bu (⊥ b)", "relative_intensity": 100, "raman_active": false, "kinetic_energy": "Be 75%, O 25%", "motion": "stretches Be–O"}, {"frequency_cm-1": 1046, "symmetry": "Au (∥ b)", "relative_intensity": 22, "raman_active": false, "kinetic_energy": "Be 75%, O 25%", "motion": "stretches Be–O"}, {"frequency_cm-1": 1169, "symmetry": "Ag", "relative_intensity": null, "raman_active": true, "kinetic_energy": "Be 83%, O 17%", "motion": "stretches Be–O symmetrically"}, {"frequency_cm-1": 1181, "symmetry": "Bg", "relative_intensity": null, "raman_active": true, "kinetic_energy": "Be 82%, O 18%", "motion": "stretches Be–O symmetrically"}]}, "structure": {"cell": {"a": 7.078, "b": 5.706, "c": 10.61, "beta": 132.14}, "sites": [["K", "4e", 0.1607, 0.0624, 0.2573], ["K", "4e", 0.2504, 0.6603, 0.1107], ["Be", "4e", 0.3998, 0.084, 0.0243], ["O", "4e", 0.2499, 0.2029, 0.058], ["O", "4e", 0.3265, 0.6392, 0.4088]], "relaxed_in": "r²SCAN", "starting_structure": "a calculated one from the Materials Project"}, "ground_state": {"method": "r²SCAN", "program": "dft", "energy_above_hull_meV_per_atom": 1, "magnetic_order": "none"}, "notes_on_the_results": {"notes": ["The Born charges, as means over directions and each element's atoms, are 1.12 for K, 1.30 for Be and −1.78 for O. A line's dipole needn't follow from the mean Born charges, since their principal values run from 0.55 to 2.01 for Be and from −2.24 to −1.20 for O.", "The remaining notes are on the crystal's structure and ground state.", "Learned potentials relaxed some other structures of this formula and put them higher, and DFT didn't calculate them, so one may still be lower."]}, "run_times": {"this_property": ["r²SCAN DFPT Γ-point phonons, permittivity and Born charges with their ground state (20 atoms, 36 k-points, further k-points of its own for the field's response): 36 s on 16 vCPUs (AMD EPYC)."]}}